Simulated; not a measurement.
{"material": "amorphous SiO₂/largely crystalline HfO₂ with an oxide layer of 75% Ce and 25% Ta", "family": "dipole layers between amorphous silica and largely crystalline hafnia", "design": {"dopant": "Ce", "codopant": "Ta", "share": 25}, "added_cations_1e14_per_cm2": {"Ce": 5.44, "Ta": 1.81}, "method": "Learned potentials made this structure. NEP89 quenched the two films, and PET-MAD relaxed them, and then, with every mass set to 25 u, melted the middle of the stack at 5000 K, held it at 3200 K for 4.5 ps, cooled it to 1400 K in 9 ps and then to 100 K, and relaxed it. r²SCAN at 500 eV (PAW, Γ point, dipole correction) then relaxed it for up to 12 steps, towards 0.12 eV/Å. Atoms tagged 0 stayed where the potentials put them, and those tagged 2 moved as one body. The undoped stacks' and crystalline oxides' values were calculated beforehand in the DFT code, with the same PAW files. A threshold shift is the vacuum step of a blank, which is the same stack with a layer of HfO₂, less this stack's.", "check_against_measurements": "This method missed its check: for six elements, differences between mean shifts were 0.32 V off, where 0.25 was allowed and predicting no change gives 0.44. That supports a large change's direction, and not its size. The other quantities are unchecked. No measured shift was compared for Ce.", "limits": "There is no silicon channel, gate metal or fixed charge, and the layer was put at the interface by hand. The potentials have no explicit long-range electrostatics. PET-MAD's energies favour large dipoles more than r²SCAN's do, so it probably exaggerates differences between layers. The slab's free faces can set its gap. The melt's height is fixed by an assumed volume for each oxide, which the added thickness mostly repeats.", "note": "This is one small glass. Its step scatters from glass to glass by 0.6 to 1.2 V, depending on the layer, so only the mean of many is a prediction. A state's shares are as the DFT code divides it among the atoms, and another division would give other shares.", "zero_of_the_shifts": "The blank only adds HfO₂ to HfO₂, which should shift nothing, yet its vacuum step lies 0.26 ± 0.05 V from that of the stack with no layer, for an unknown cause. So the zero of these shifts is unsure by about that much, and those from the blank were mostly more negative than the measured ones.", "threshold_shift_of_all_cells_V": {"mean": -0.373, "standard_error": 0.055, "cells": 120, "mean_from_the_stack_with_no_layer": -0.098}, "r2SCAN": {"vacuum_step_hafnia_less_silica_eV": -1.52, "slab_gap_eV": 1.294, "highest_filled_state_shares": {"O": 0.87, "Si": 0.02, "Hf": 0.0, "Ce": 0.11, "Ta": 0.0}, "lowest_empty_state_shares": {"O": 0.05, "Si": 0.0, "Hf": 0.0, "Ce": 0.94, "Ta": 0.0}, "threshold_shift_V": 0.102, "largest_force_left_eV_per_angstrom": 0.118, "dopants": {"Ce": {"effective_coordination_number": 5.0, "oxygen_bond_angstrom": 2.217, "share_of_its_oxygens_on_Si": 0.35, "share_of_its_oxygens_on_Hf": 0.54}, "Ta": {"effective_coordination_number": 4.53, "oxygen_bond_angstrom": 1.904, "share_of_its_oxygens_on_Si": 0.3, "share_of_its_oxygens_on_Hf": 0.5}}, "Si_O_Si_bridges": 40, "oxygens_on_one_Si": 16, "O_O_bonds": 0}, "structure_from_the_learned_potentials": {"cell_angstrom": [10.5, 10.5, 30.0], "elements": "O O O O O O Si O O O O O Si Si O O Si O O Si O O Si Si O O O Si O Si Si O O O O O Si O O O Si O O Si Si Si O Si Si Si Si Si O O Si Si O O O O O Si O O Si O O O O O O O Hf O Hf Hf O Hf Hf Hf O Hf O O O O O O O Hf Hf O Hf Hf O O O O Hf O O O Hf O O O O Hf O O O O O Hf O O O Hf Hf Hf O Hf O O O Hf Hf O O O O O O O O O O Hf Hf O O O Hf O O Ce O O Ce O O O Ce Ce O O Ta O Ta O O O Ce Ce O O O O O", "tags": "1101110100001111010000111111010101100110101000101111100111111001100000012111212122221221212121112122112121121112211121111222212211221222212111221111111111111111111111111", "positions_angstrom": [[9.794, 5.59, 11.247], [4.698, 2.236, 9.873], [5.738, 10.232, 6.5], [9.764, 6.397, 15.869], [1.737, 9.504, 20.761], [2.187, 1.834, 9.686], [6.43, 6.566, 7.728], [1.908, 5.511, 11.708], [1.25, 0.537, 7.613], [0.655, 1.933, 5.492], [3.642, 8.702, 6.938], [6.142, 5.999, 9.25], [9.689, 4.838, 15.401], [4.813, 6.309, 10.096], [10.047, 1.338, 9.298], [4.984, 6.143, 14.092], [0.728, 7.141, 8.129], [3.393, 3.306, 11.85], [9.621, 7.134, 5.582], [8.644, 1.46, 8.467], [10.139, 5.967, 7.886], [3.02, 0.403, 5.82], [5.919, 6.922, 13.001], [1.979, 3.97, 12.27], [7.464, 6.467, 13.103], [7.058, 1.252, 11.667], [1.866, 1.003, 12.957], [1.494, 8.021, 13.57], [0.461, 9.756, 5.387], [7.526, 8.554, 17.434], [0.999, 1.764, 8.65], [5.156, 6.782, 11.578], [2.16, 6.698, 7.477], [0.906, 7.174, 9.76], [8.489, 3.282, 11.853], [4.944, 6.432, 7.014], [1.363, 0.512, 5.996], [7.721, 2.482, 9.377], [3.804, 8.414, 15.418], [7.773, 0.113, 8.241], [3.62, 1.053, 9.759], [8.379, 9.39, 6.07], [9.645, 4.687, 13.772], [7.14, 9.61, 7.128], [4.124, 10.233, 6.877], [3.674, 7.267, 7.649], [0.53, 3.4, 11.758], [10.28, 2.947, 6.477], [0.666, 6.47, 11.2], [1.347, 1.978, 14.156], [3.094, 0.009, 12.608], [7.266, 2.662, 10.931], [2.188, 6.68, 14.182], [0.056, 8.493, 7.534], [9.87, 8.713, 6.081], [4.546, 3.571, 10.754], [9.028, 9.522, 12.681], [0.481, 7.57, 12.374], [6.077, 8.488, 13.414], [7.749, 10.123, 14.743], [1.886, 3.518, 13.828], [9.252, 5.818, 6.53], [8.962, 2.128, 7.015], [4.342, 0.387, 13.545], [9.702, 4.27, 12.192], [9.746, 4.379, 5.886], [3.961, 7.389, 9.244], [6.796, 8.162, 7.791], [7.65, 5.815, 6.936], [4.055, 0.388, 8.371], [0.745, 3.134, 7.793], [3.521, 0.076, 11.029], [5.225, 6.753, 23.083], [0.432, 4.049, 16.059], [5.16, 0.812, 18.821], [8.824, 0.676, 19.2], [5.224, 2.869, 24.556], [7.082, 8.455, 20.468], [3.474, 4.165, 24.186], [0.083, 3.182, 20.473], [1.725, 2.87, 24.558], [6.976, 9.416, 24.184], [10.475, 0.386, 22.798], [6.975, 2.916, 22.602], [10.239, 1.842, 14.172], [5.227, 8.121, 24.554], [5.224, 0.062, 24.608], [7.046, 2.099, 14.848], [3.473, 2.915, 22.601], [1.761, 5.929, 19.328], [3.475, 9.416, 24.184], [5.324, 7.13, 20.888], [6.972, 4.166, 24.186], [0.428, 8.024, 16.685], [9.063, 8.67, 16.994], [0.162, 1.88, 18.907], [3.475, 0.388, 22.794], [3.502, 9.997, 19.097], [8.723, 6.752, 23.084], [10.478, 8.166, 22.597], [6.713, 8.245, 16.104], [8.923, 1.818, 20.932], [10.475, 9.413, 24.185], [0.296, 4.567, 18.766], [3.476, 5.638, 22.797], [3.289, 4.625, 18.782], [4.968, 1.789, 20.859], [1.724, 6.752, 23.082], [1.756, 1.746, 20.936], [2.097, 6.845, 16.942], [8.34, 4.32, 16.228], [8.725, 8.121, 24.555], [8.724, 0.062, 24.613], [6.983, 3.234, 20.504], [2.013, 1.66, 15.61], [5.474, 9.682, 20.46], [10.476, 2.913, 22.604], [1.643, 0.39, 19.262], [10.411, 8.418, 20.521], [3.444, 3.16, 20.461], [3.375, 7.391, 19.157], [5.226, 1.502, 23.083], [3.476, 8.165, 22.599], [1.724, 5.311, 24.609], [5.224, 5.312, 24.61], [3.713, 8.682, 20.651], [1.725, 1.502, 23.085], [8.726, 2.871, 24.558], [7.005, 4.378, 18.64], [5.218, 4.308, 20.575], [8.721, 5.311, 24.612], [6.973, 5.638, 22.796], [8.792, 4.281, 20.46], [6.978, 8.166, 22.598], [1.724, 8.12, 24.553], [6.977, 0.39, 22.796], [1.726, 0.061, 24.611], [3.482, 8.623, 17.396], [10.474, 4.166, 24.188], [8.648, 9.635, 20.757], [4.903, 10.107, 17.134], [8.747, 7.045, 20.84], [8.727, 1.503, 23.087], [10.472, 5.638, 22.798], [4.026, 4.898, 10.009], [8.466, 8.164, 14.074], [3.225, 1.943, 18.751], [0.526, 8.622, 14.738], [8.88, 5.587, 18.68], [6.085, 3.762, 11.219], [1.535, 6.978, 20.998], [7.253, 9.765, 18.512], [5.518, 9.926, 14.992], [2.154, 3.285, 16.936], [0.13, 7.199, 18.787], [1.696, 9.513, 17.358], [3.632, 6.335, 15.39], [2.578, 9.0, 12.9], [7.283, 2.67, 16.549], [8.481, 1.521, 17.299], [4.7, 6.717, 17.071], [1.762, 4.354, 20.78], [8.494, 1.015, 13.272], [5.205, 5.792, 18.899], [6.967, 1.613, 19.423], [10.387, 9.879, 19.081], [5.618, 2.249, 17.334], [3.507, 4.546, 15.921], [7.214, 7.32, 18.585]]}, "structure_after_r2SCAN": {"cell_angstrom": [10.5, 10.5, 30.0], "elements": "O O O O O O Si O O O O O Si Si O O Si O O Si O O Si Si O O O Si O Si Si O O O O O Si O O O Si O O Si Si Si O Si Si Si Si Si O O Si Si O O O O O Si O O Si O O O O O O O Hf O Hf Hf O Hf Hf Hf O Hf O O O O O O O Hf Hf O Hf Hf O O O O Hf O O O Hf O O O O Hf O O O O O Hf O O O Hf Hf Hf O Hf O O O Hf Hf O O O O O O O O O O Hf Hf O O O Hf O O Ce O O Ce O O O Ce Ce O O Ta O Ta O O O Ce Ce O O O O O", "tags": "1101110100001111010000111111010101100110101000101111100111111001100000012111212122221221212121112122112121121112211121111222212211221222212111221111111111111111111111111", "positions_angstrom": [[9.867, 5.615, 11.235], [4.711, 2.291, 9.803], [5.738, 10.232, 6.5], [9.996, 6.446, 15.826], [1.908, 9.618, 20.693], [2.191, 1.844, 9.682], [6.43, 6.566, 7.728], [1.969, 5.516, 11.7], [1.25, 0.537, 7.613], [0.655, 1.933, 5.492], [3.642, 8.702, 6.938], [6.142, 5.999, 9.25], [9.877, 4.889, 15.387], [4.829, 6.333, 10.101], [10.049, 1.332, 9.298], [5.171, 6.236, 14.077], [0.728, 7.141, 8.129], [3.45, 3.3, 11.844], [9.621, 7.134, 5.582], [8.644, 1.46, 8.467], [10.139, 5.967, 7.886], [3.02, 0.403, 5.82], [6.055, 7.007, 12.936], [2.047, 3.978, 12.266], [7.598, 6.546, 13.006], [7.151, 1.284, 11.673], [1.955, 1.023, 12.967], [1.638, 8.059, 13.534], [0.461, 9.756, 5.387], [7.688, 8.605, 17.373], [0.999, 1.764, 8.65], [5.211, 6.838, 11.564], [2.16, 6.698, 7.477], [0.939, 7.196, 9.754], [8.548, 3.34, 11.846], [4.944, 6.432, 7.014], [1.363, 0.512, 5.996], [7.75, 2.505, 9.378], [3.963, 8.501, 15.372], [7.773, 0.113, 8.241], [3.64, 1.096, 9.735], [8.379, 9.39, 6.07], [9.763, 4.728, 13.764], [7.14, 9.61, 7.128], [4.124, 10.233, 6.877], [3.674, 7.267, 7.649], [0.591, 3.404, 11.769], [10.28, 2.947, 6.477], [0.738, 6.488, 11.192], [1.469, 2.0, 14.175], [3.2, 0.056, 12.59], [7.325, 2.696, 10.936], [2.361, 6.73, 14.139], [0.056, 8.493, 7.534], [9.87, 8.713, 6.081], [4.592, 3.586, 10.742], [9.192, 9.578, 12.623], [0.587, 7.584, 12.379], [6.214, 8.574, 13.334], [7.92, 10.174, 14.694], [1.991, 3.542, 13.833], [9.252, 5.818, 6.53], [8.962, 2.128, 7.015], [4.448, 0.462, 13.509], [9.78, 4.306, 12.187], [9.746, 4.379, 5.886], [3.961, 7.389, 9.244], [6.796, 8.162, 7.791], [7.65, 5.815, 6.936], [4.055, 0.388, 8.371], [0.745, 3.134, 7.793], [3.598, 0.133, 11.013], [5.412, 6.879, 23.02], [0.597, 4.072, 16.049], [5.335, 0.908, 18.755], [9.008, 0.773, 19.133], [5.411, 2.995, 24.494], [7.258, 8.572, 20.41], [3.661, 4.291, 24.124], [0.264, 3.284, 20.414], [1.912, 2.996, 24.496], [7.163, 9.542, 24.121], [10.662, 0.512, 22.735], [7.161, 3.041, 22.539], [10.367, 1.892, 14.221], [5.414, 8.247, 24.491], [5.411, 0.188, 24.546], [7.196, 2.172, 14.832], [3.659, 3.04, 22.539], [1.948, 6.026, 19.276], [3.662, 9.542, 24.121], [5.509, 7.237, 20.826], [7.159, 4.291, 24.123], [0.622, 8.101, 16.652], [9.233, 8.655, 16.954], [0.325, 1.966, 18.86], [3.662, 0.513, 22.732], [3.684, 10.104, 19.049], [8.909, 6.878, 23.021], [10.665, 8.292, 22.535], [6.882, 8.302, 16.04], [9.094, 1.939, 20.867], [10.662, 9.539, 24.122], [0.468, 4.664, 18.736], [3.663, 5.764, 22.734], [3.472, 4.712, 18.728], [5.156, 1.91, 20.79], [1.911, 6.877, 23.019], [1.936, 1.86, 20.873], [2.278, 6.905, 16.91], [8.511, 4.421, 16.213], [8.912, 8.246, 24.492], [8.911, 0.188, 24.55], [7.164, 3.316, 20.433], [2.167, 1.684, 15.617], [5.657, 9.785, 20.398], [10.662, 3.039, 22.541], [1.816, 0.477, 19.189], [10.594, 8.527, 20.456], [3.619, 3.262, 20.399], [3.565, 7.481, 19.104], [5.413, 1.628, 23.021], [3.663, 8.291, 22.537], [1.911, 5.437, 24.546], [5.411, 5.437, 24.548], [3.89, 8.78, 20.588], [1.911, 1.628, 23.023], [8.913, 2.997, 24.496], [7.193, 4.46, 18.577], [5.406, 4.414, 20.51], [8.908, 5.437, 24.55], [7.16, 5.764, 22.734], [8.965, 4.395, 20.401], [7.165, 8.292, 22.536], [1.911, 8.246, 24.49], [7.164, 0.516, 22.733], [1.912, 0.187, 24.549], [3.683, 8.722, 17.35], [10.66, 4.291, 24.125], [8.831, 9.742, 20.702], [5.108, 10.184, 17.094], [8.931, 7.145, 20.762], [8.913, 1.629, 23.024], [10.659, 5.764, 22.736], [4.049, 4.922, 10.037], [8.638, 8.209, 14.008], [3.371, 2.042, 18.682], [0.696, 8.683, 14.708], [9.062, 5.699, 18.648], [6.122, 3.761, 11.226], [1.742, 7.097, 20.933], [7.454, 9.827, 18.445], [5.698, 10.018, 14.916], [2.4, 3.363, 16.861], [0.32, 7.284, 18.74], [1.888, 9.585, 17.317], [3.811, 6.437, 15.35], [2.71, 9.032, 12.847], [7.439, 2.773, 16.515], [8.636, 1.61, 17.238], [4.887, 6.838, 17.027], [1.951, 4.466, 20.73], [8.658, 1.064, 13.222], [5.387, 5.88, 18.845], [7.148, 1.683, 19.372], [10.557, 9.957, 18.996], [5.766, 2.365, 17.306], [3.744, 4.633, 15.872], [7.361, 7.385, 18.534]]}, "run_times": ["melt and quench of 2 cells with the learned potential PET-MAD, 64 runs (169 atoms): 2,068 to 5,326 s each on 4 vCPUs (AMD EPYC, Intel Xeon).", "r²SCAN relaxation, 127 runs (169 atoms): 461 to 5,617 s each on 16 vCPUs (AMD EPYC, Intel Xeon).", "HSE06 single point, 4 runs (169 atoms): 771 to 1,297 s each on 16 vCPUs (AMD EPYC, Intel Xeon)."]}